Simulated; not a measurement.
{"formula": "LaTiO3", "space_group": "Pm-3m", "property": "Bader charges", "method": {"name": "r²SCAN+U (U = 1.4 eV on Ti), with Bader's analysis of the density", "program": "our DFT code", "known_error": "In our tests on over 100 crystals, our DFT code's and VASP's mean charges of an element differed by 0.01 e in the median, and by about 0.3 e at most, in perchlorates, where our DFT code's match a calculation with all the electrons."}, "notes": ["A Bader charge is not an oxidation state: in a salt it's usually smaller, and in an alloy it also counts how the atoms share the space.", "Our own script averages the atoms' charges, and gives any maximum of the density on a bond between two like atoms of a non-metal or metalloid to those atoms.", "Electrons between the atoms, as in an electride, count as an atom's unless the density has a maximum there.", "The remaining notes are on the crystal's structure and ground state.", "A real form can lie above another if it is made at high pressure or temperature. DFT can also misrank two forms, as r²SCAN puts rutile above anatase, and hcp Co above bcc.", "r²SCAN+U can choose the wrong magnetic order, or give one to a crystal that really has none.", "A U can give moments to a compound with one d electron that really has none, as it does the metal SrVO₃, and VO₂, whose ions really pair."], "caution": "The crystal's structure or ground state is in some doubt; see the notes after the results.", "values": {"mean_charges_e": {"La": 2.06, "Ti": 2.11, "O": -1.39}, "mean_basin_volumes_Å3": {"La": 18.5, "Ti": 7.0, "O": 12.0}}, "structure": {"cell": {"a": 3.947}, "sites": [["La", "1a", 0, 0, 0], ["Ti", "1b", 0.5, 0.5, 0.5], ["O", "3c", 0, 0.5, 0.5]], "relaxed_in": "r²SCAN+U (U = 1.4 eV on Ti)", "starting_structure": "a calculated one from the Materials Project"}, "ground_state": {"method": "r²SCAN+U", "program": "our DFT code", "energy_above_hull_meV_per_atom": 107, "magnetic_order": "ferromagnetic"}, "notes_on_the_results": {"notes": ["The remaining notes are on the crystal's structure and ground state.", "The crystal lies 107 meV per atom above another structure of this formula, a measured one (COD 1532652) in space group Pnma.", "The crystal comes out as a metal with its U, which suits insulators: a U favours moments, and an order of charges or orbitals that would open a gap can be missed."]}, "run_times": {"this_property": ["Our DFT code, r²SCAN+U single point with Bader charges (5 atoms, 2,048 k-points, spin-polarised): 13 s on 4 vCPUs (AMD EPYC)."]}}